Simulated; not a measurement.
{"formula": "KCuS", "space_group": "Pnma", "property": "point defect", "of": {"defect": "interstitial K"}, "method": {"name": "HSE06 supercell at one k-point, with the atoms held where r²SCAN+rVV10 left them after a search in PBEsol, and corrected for its size", "program": "VASP 6.6.1, with our DFT code for the band gap and the permittivities, and pydefect 0.10.1 for the correction"}, "notes": ["Charges from +1 to −1 were calculated, in a supercell of 48 atoms whose images lie 12.1 Å apart. There, at one mean-value k-point, away from Γ, VASP relaxed six defect structures with PBEsol, and then, with r²SCAN+rVV10, the best at each charge that the defect held. A relaxation stops, often at its first step in the second functional, once it is predicted to gain under 4 meV more in the first or 8 meV in the second, and that gain is counted. One that runs out of steps may have up to 50 meV left. The size correction (after Kumagai and Oba) uses a static permittivity of 5.1 to 6.7 by axis.", "Only its likeliest places were calculated, so a lower one may have been missed. Only the nearest neighbours are listed, so longer bonds may be left out.", "The remaining notes are on the crystal's structure and ground state.", "A real form can lie above another if it is made at high pressure or temperature. DFT can also misrank two forms, as r²SCAN puts rutile above anatase, and hcp Co above bcc.", "r²SCAN+rVV10 puts Cu's and Ag's filled d levels too high, so such a compound's gap is typically 0.6 to 1.1 eV too narrow, and can close."], "caution": "Some of these results are doubtful; see the notes after them.", "structure": {"cell": {"a": 10.629, "b": 5.224, "c": 6.179}, "sites": [["K", "4c", 0.1556, 0.25, 0.4791], ["Cu", "4a", 0, 0, 0], ["S", "4c", 0.4114, 0.25, 0.7278]], "relaxed_in": "r²SCAN+rVV10", "starting_structure": "a calculated one from the Materials Project"}, "values": {"host_band_gap_eV": 2.94, "stable_charges": [1, 0], "transition_levels": [{"charges": "+1/0", "above_valence_band_eV": 2.73, "below_conduction_band_eV": 0.21, "kind": "shallow donor"}]}, "ground_state": {"method": "r²SCAN+rVV10", "program": "our DFT code", "energy_above_hull_meV_per_atom": 24, "magnetic_order": "none"}, "notes_on_the_results": {"notes": ["VASP then ran HSE06 on two of the defect's structures and on the perfect cell, with the atoms held. Those are the states that were stable in r²SCAN or might become so, and the hybrid hasn't tested any other charge. The valence-band top is the perfect cell's highest level, moved by r²SCAN's step from its k-point to the true top, and the gap of 2.9 eV is HSE06's by our DFT code.", "As the Fermi level rises through the gap, the defect's charge goes from +1 to 0. (+1/0) is shallow: no deeper state of its electron was found, and a hydrogen-like model with a calculated band mass of 0.52 free-electron masses binds it by roughly 0.21 eV. No negative state was found to be stable in the gap.", "Counting from the valence-band top, the study from r²SCAN+rVV10's energies, in the same gap, has (+1/0) shallow, about 0.21 eV from the conduction-band bottom by a hydrogen-like model.", "At a charge of +1, it has 4 S at 3.04 to 3.64 Å, 3 K at 3.05 to 3.27 Å and 4 Cu at 3.20 to 3.59 Å.", "In HSE06 some of the charge is in a band at a charge of 0, so that state is left out.", "These further numbers aren't settled. A state at a charge of 0 isn't counted, since some of the charge is in a band. If it is counted, then by HSE06's own states, at +1 and 0, (+1/0) lies 0.21 eV below the conduction-band bottom. The energy of so spread an electron depends on the cell. At its one k-point, the perfect crystal's lowest empty level lies 0.19 eV above the conduction-band bottom, and the electron gains up to 0.10 eV by exchange with itself.", "A shallow level's depth isn't the hybrid's own, since the model takes its mass and permittivity from the study in r²SCAN. HSE06 often makes so wide a gap too narrow, by a few tenths of an eV or, in the widest, by over 2 eV, so levels may lie further from one edge or both than is given, and one just inside the true gap may be missed.", "The remaining notes are on the crystal's structure and ground state.", "Another structure of this formula, one from Alexandria in space group Cmcm, lies 12 meV per atom below the crystal."], "on_the_method": {"known_error": "This sort of defect wasn't checked systematically, but donors' levels deeper than 0.1 eV were 0.3 eV from measured ones on average, and anion vacancies' 0.5 eV."}}, "run_times": {"this_property": ["Our DFT code, r²SCAN single point, 2 runs (12 atoms): 11 s (36 k-points) and 14 s (108 k-points) on 4 vCPUs (AMD EPYC).", "Our DFT code, r²SCAN single point with band energies (12 atoms, 36 k-points, bands at 67 k-points): 7 s on 16 vCPUs (AMD EPYC).", "Our DFT code, r²SCAN single point with band energies (12 atoms, 36 k-points, bands at 15 k-points): 12 s on 4 vCPUs (AMD EPYC).", "Our DFT code, HSE06 single point with band energies (12 atoms, 32 k-points, bands at 1 k-point): 89 s on 16 vCPUs (AMD EPYC).", "Our DFT code, r²SCAN single point with band energies (12 atoms, 64 k-points, bands at 4 k-points): 13 s on 4 vCPUs (AMD EPYC).", "Our DFT code, r²SCAN DFPT Γ-point phonons, permittivity and Born charges with their ground state (12 atoms, 48 k-points, further k-points of its own for the field's response): 76 s on 16 vCPUs (AMD EPYC).", "pydefect, finite-size charge corrections, 7 runs: 2 s each on 4 vCPUs, summing to 14 s.", "Its runs, timed or not, include those on the perfect crystal, and the semilocal search for the defect's structures."]}}